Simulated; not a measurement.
{"formula": "TaNb2Ru", "space_group": "P4/mmm", "property": "optical response and colour of a metal", "method": {"name": "r²SCAN", "program": "dft", "known_error": "In our tests on 21 metals, its reflectance near 633 nm missed the measured one by 4 percentage points in the median, but by 19 to 28 in copper, TiN and AuAl₂, and in an earlier test by 38 in VN."}, "notes": ["The spectrum is that of independent particles, without local fields or spin–orbit coupling. The free electrons' damping isn't calculated, but taken as 0.1 eV. The transitions between bands are smeared by 0.1 eV, and their lifetimes, which would smooth peaks and dips, are left out.", "A reflectance is a flat surface's at normal incidence, and the colour is that of its mirror reflection in daylight. They and ε are means over polarisations. The film is free-standing and has that mean ε, and the sunlight is AM1.5G. The sphere is far smaller than the wavelength, and a value for a range is a mean over photon energy.", "The lowest plasmon is taken as the first energy at which ε₁ rises through zero with an ε₂ under 2, or under 5 if that zero is sharp. The strongest peak of energy loss can lie far higher. Over 8 eV ε₁ often grazes zero, so the plasmon can be many eV wide, and another zero could have counted. Its energy hasn't been tested against measurement."], "caution": "The crystal's structure or ground state is in some doubt; see the notes after the results.", "values": {"unscreened_plasma_energy_of_free_electrons_eV": 5.59, "least_unscreened_plasma_energy_over_polarisations_eV": 4.8, "polarisation_of_plasmon_and_onset": "across c", "lowest_plasmon_eV": 14.45, "interband_onset_eV": null, "reflectance_percent": {"450 nm": 56, "550 nm": 58, "633 nm": 60, "650 nm": 61}, "permittivity_at_633_nm": {"ε1": -2.8, "ε2": 26}, "interband_ε2": {"0.5 eV": 80, "0.75 eV": 72, "1 eV": 54, "1.25 eV": 43, "1.5 eV": 38, "2 eV": 26, "3 eV": 20, "5 eV": 15}, "plasmonic_quality_−ε1/ε2_at_633_nm": 0.1, "colour_CIELAB": {"L*": 81, "a*": 1, "b*": 2, "C*": 2}, "sunlight_absorbed_by_an_opaque_piece_percent": 35, "daylight_through_a_10_nm_film_percent": 17, "width_of_hyperbolic_range_eV": 0.0, "absorption_of_a_small_sphere_in_water_um2_per_um3": {"400 to 700 nm": 11, "700 to 1350 nm": 3.5}, "mean_interband_ε2_from_800_to_2500_nm": 56}, "structure": {"cell": {"a": 3.217, "c": 6.519}, "sites": [["Ta", "1a", 0, 0, 0], ["Nb", "2h", 0.5, 0.5, 0.2569], ["Ru", "1b", 0, 0, 0.5]], "relaxed_in": "r²SCAN", "starting_structure": "a calculated one from the Alexandria database"}, "ground_state": {"method": "r²SCAN", "program": "dft", "energy_above_hull_meV_per_atom": 46, "magnetic_order": "none"}, "notes_on_the_results": {"notes": ["The free electrons' plasma energy is 5.59 eV (5.9 across c and 4.8 along c). The plasmon is given for light polarised across c, where the crystal conducts best. With the transitions between bands, the lowest plasmon lies at 14.45 eV, where that polarisation's ε₁ rises through zero and ε₂, with the free electrons' part, is 1.9.", "For light polarised across c, the ε₂ of the transitions between bands is already over 1 at 0.3 eV, the lowest energy that is looked at, so no onset is given. A clear window, in which it stays under 1 just above the plasmon, is looked for only where the plasmon lies under 5 eV.", "The absorption of a small sphere of it in water has no strong, clear peak between 0.5 and 5 eV, but rises to 35 μm² per μm³ by 5 eV. The sphere's plasmon needs ε₁ near −3.5 and a small ε₂.", "From 3.03 eV to 3.60 eV, ε₁ is negative for one polarisation and positive for another, and that is the widest of several such stretches. But to count as hyperbolic it has to be larger in size than ε₂ in both, and no such range is 0.05 eV wide. Within that stretch it comes nearest at 3.28 eV, where ε is −3.3 + 20i across c and 2.4 + 19i along c.", "The remaining notes are on the crystal's structure and ground state.", "Another structure of this formula, one from OQMD in space group F-43m, lies 29 meV per atom below the crystal."]}, "run_times": {"this_property": ["r²SCAN single point with independent-particle optics (4 atoms, 968 k-points, 484-point k-mesh for the optics, 69 bands, k·p interpolation between the k-points): 38 s on 4 vCPUs (Intel Xeon)."]}}